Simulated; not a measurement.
{"formula": "OsGa3", "space_group": "P4_2/mnm", "property": "point defect", "of": {"defect": "B on Ga's site", "site": ["Ga", "4c", 0, 0.5, 0]}, "method": {"name": "HSE06 supercell at one k-point, with the atoms held where r²SCAN left them after a search in PBEsol, and corrected for its size", "program": "VASP 6.6.1, with our DFT code for the band gap and the permittivities, and pydefect 0.10.1 for the correction"}, "notes": ["VASP then ran HSE06 on one of the defect's structures and on the perfect cell, with the atoms held. Those are the states that were stable in r²SCAN or might become so, and the hybrid hasn't tested any other charge. The valence-band top is the perfect cell's highest level, moved by r²SCAN's step from its k-point to the true top, and the gap of 1.1 eV is HSE06's by our DFT code. These values leave out spin–orbit coupling, which hardly changes the ground state's gap.", "An electron that might trap itself beside it wasn't sought. Only the nearest neighbours are listed, so longer bonds may be left out.", "The remaining notes are on the crystal's structure and ground state.", "In an intermetallic compound, boride, carbide or silicide of a transition metal, the gap in r²SCAN can be too wide as well as too narrow."], "values": {"host_band_gap_eV": 1.15, "stable_charges": [0], "transition_levels": []}, "structure": {"cell": {"a": 6.483, "c": 6.788}, "sites": [["Os", "4f", 0.161, 0.161, 0], ["Ga", "4c", 0, 0.5, 0], ["Ga", "8j", 0.3456, 0.3456, 0.266]], "relaxed_in": "r²SCAN", "starting_structure": "a calculated one from the Materials Project"}, "ground_state": {"method": "r²SCAN", "program": "our DFT code", "energy_above_hull_meV_per_atom": 0, "magnetic_order": "none"}, "notes_on_the_results": {"notes": ["Charges from +2 to −2 were calculated, in a supercell of 64 atoms whose images lie 11.4 Å apart. There, at one mean-value k-point, away from Γ, VASP relaxed 15 defect structures with PBEsol, and then, with r²SCAN, the best at each charge that the defect held. A relaxation stops, often at its first step in the second functional, once it is predicted to gain under 4 meV more in the first or 8 meV in the second, and that gain is counted. One that runs out of steps may have up to 50 meV left. The size correction (after Kumagai and Oba) uses a static permittivity of 27 to 31 by axis. Of two sites it is on the one that is lowest at a charge of 0, by 0.59 eV in PBEsol. Its other charges were started only there, and on another site its levels may differ.", "The defect is neutral at every Fermi level, with no level found in the gap. No positive state was found to be stable in the gap. No negative state was found to be stable in the gap.", "Counting from the valence-band top, the study from r²SCAN's energies, in the same gap, has no level in the gap.", "At a charge of 0, it has 2 Os at 2.12 Å and 4 Ga at 2.86 Å, where Ga had 2 Os at 2.43 Å and 4 Ga at 2.92 Å."], "on_the_method": {"known_error": "This sort of defect wasn't checked systematically, but donors' levels deeper than 0.1 eV were 0.3 eV from measured ones on average, and anion vacancies' 0.5 eV."}}, "run_times": {"this_property": ["Our DFT code, r²SCAN single point (16 atoms, 36 k-points): 8 s on 4 vCPUs (AMD EPYC).", "Our DFT code, HSE06 single point with band energies (16 atoms, 54 k-points, bands at 4 k-points): 3.7 min on 16 vCPUs (Intel Xeon).", "Our DFT code, r²SCAN single point with band energies (16 atoms, 5×5×5 k-mesh, bands at 4 k-points): 21 s on 4 vCPUs (Intel Xeon).", "Our DFT code, r²SCAN DFPT Γ-point phonons, permittivity and Born charges with their ground state (16 atoms, 5×5×5 k-mesh, further k-points of its own for the field's response): 2.9 min on 16 vCPUs (Intel Xeon).", "pydefect, finite-size charge corrections, 11 runs: 2 s each on 4 vCPUs (AMD EPYC), summing to 22 s.", "Its runs, timed or not, include those on the perfect crystal, and the semilocal search for the defect's structures."]}}